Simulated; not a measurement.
{"formula": "KGeF6", "space_group": "R-3m", "property": "magnetic ground state among collinear orders", "method": {"name": "r²SCAN", "program": "dft", "known_error": "On oxides and halides that come out as metals without a U in our tests, it told rightly whether a magnet has a net moment or is an antiferromagnet in 25 of 44, and gave moments to 32 of 38 that have no magnetic order. Its competing phases and elements may have used any of our builds. Put on one zero, their energies agreed within 0.13 meV per atom in nine of ten, but about one magnetic run in fifty ended in another state."}, "notes": ["The moments are spins alone, and a site's is that within a sphere whose radius is about 0.4 of its atom's shortest bond.", "r²SCAN can give a metal moments that are too large, or that the real one lacks, and can choose the wrong order."], "caution": "Some of these results are doubtful; see the notes after them.", "values": {"magnetic_order": "ferromagnetic", "kind_of_order_is_decided_in_this_method": false, "net_moment_μB_per_formula_unit": 1.0, "magnetisation_T": 0.1, "site_moments_μB": {"F": 0.16}, "spin_polarisation_at_fermi_level_percent": -100, "whole_band_gap_of_the_insulating_spin_eV": 7.87, "list_of_orders": [{"order": "parallel spins", "energy_meV_per_magnetic_atom": 0}, {"order": "no moments", "energy_meV_per_magnetic_atom": 19.2}]}, "structure": {"cell": {"a": 7.291, "c": 7.284}, "sites": [["K", "3a", 0, 0, 0], ["Ge", "3b", 0, 0, 0.5], ["F", "18h", 0.1148, 0.8852, 0.6456]], "relaxed_in": "r²SCAN", "starting_structure": "a calculated one from the Alexandria database"}, "ground_state": {"method": "r²SCAN", "program": "dft", "energy_above_hull_meV_per_atom": 91}, "notes_on_the_results": {"notes": ["A rougher run with slight opposed spins ended close enough in energy to parallel spins that those may not be the lowest, so the kind of order isn't decided.", "By their coarse meshes of k-points, the list's energies can be several meV off.", "The polarisation is averaged over about 0.1 eV, and is negative since it favours the minority spin.", "This is the lowest state found from eight collinear starts. The list's distances and energies, per F, are from rougher runs with fewer k-points, on the structure relaxed from parallel spins. With the full k-points, and relaxed only where that promised a gain, the best other state lies 19.4 meV per F higher. One rougher run, whose opposed spins are slight within the atomic spheres, ended 6.5 meV per F above parallel spins, and isn't counted among the other states. So parallel spins may lead by less or not at all.", "It is a half-metal, with its gap in the majority spin. The crystal's carriers and moments are those of holes in its anions' p bands. A functional without exact exchange spreads such holes too far, and so can a hybrid on the same symmetric structure. A real crystal would probably trap them, on single anions or in bonds between two, and not be a magnetic metal."]}}